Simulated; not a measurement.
{"material": "amorphous Si₀.₅Y₀.₅O₁.₂₇N₀.₃₂ on GaN", "family": "amorphous insulators on GaN and silicon carbide", "design": {"channel": "GaN", "host": "Y", "guest": "Si", "share": 0.5, "nitrogen": 0.2}, "what": "one periodic stack of amorphous Si₀.₅Y₀.₅O₁.₂₇N₀.₃₂ and GaN(0001), with two interfaces", "formula": "Ga120Y22H18N136O62Si22", "method": "Quenched from the melt with the learned potential PET-MAD, and partly relaxed in r²SCAN with the channel's inner planes held. The barriers use this stack's line-up, HSE06 edges for the channel, and dielectric-dependent PBE0 edges for the vibrating glass. The channel is two mirrored halves, whose backs are capped with hydrogen and face each other across a gap.", "check_against_measurements": {"summary": "Barriers for holes were compared with 18 photoemission values from three groups, mostly of simple oxides on GaN. A change of insulator within one group's values was 0.63 eV off, against 1.03 eV for predicting no change, but among the metal oxides alone it was hardly better than predicting no change. Barriers for electrons failed the same check (1.6 eV off, no better than no change), and oxynitrides, the interface's own dipole and the other properties are unchecked.", "properties": {"barrier for holes": {"bar": "missed, with an error in a change of 0.63 eV, where 0.5 was allowed and predicting no change gives 1.03", "least_change_taken_as_resolved": "0.65 eV"}}, "failed": {"barrier for electrons": "an error in a change of 1.63 eV, against a bar of 0.50 and 1.60 for predicting no change"}}, "known_limit": "Against 12 measured cases on GaN and SiC, ten of this method's conduction edges were within about 0.8 eV, as often high as low. MgO's was about 3 eV too low, and that of an oxide of Al and Ti 1.5 eV too high. So a change in the barrier for electrons between insulators was no better than predicting none.", "caveats": ["By our own rule, a cell is partly crystallised if its cations' strongest Bragg peak is over half a perfect crystal's. Glassy ones have 0.15 to 0.4 of it, and some lie between.", "The hybrid's gaps of these glasses can miss those of real films by about 2 eV either way. Silica's is 9.9 eV against a measured 8.9 (Afanas'ev and Stesmans, 2000), and MgO's barriers on GaN are 2.3 eV for holes and 0.1 for electrons, against a measured 1.2 and 2.8 (Supardan and colleagues, 2019)."], "against_photoemission": "This very pair wasn't compared. In the check's SiO₂ on GaN, the barrier for holes is within 0.1 eV of the median of 2 series of measurements (whose values span 1.2 eV). Nitrogen moves the valence edge, and this design may miss by another amount.", "quench_ps": 13.8, "partly_crystallised": false, "strongest_bragg_peak_of_the_cations": 0.169, "barriers_ev": {"electrons": 2.309, "holes": 0.276}, "r2scan_gap_at_one_k_point_ev": 1.281, "largest_force_left_ev_angstrom": 0.113, "structure_from_learned_potential": {"lattice_angstrom": [[9.567, 5.524, 0.0], [-9.567, 5.524, 0.0], [0.0, 0.0, 46.219]], "sites_fractional": [["Ga", 0.996, 0.4985, 0.6077], ["Ga", 0.1658, 0.8263, 0.6074], ["Ga", 0.9969, 0.9957, 0.6086], ["Ga", 0.1632, 0.3343, 0.6068], ["Ga", 0.3263, 0.6658, 0.6078], ["Ga", 0.3278, 0.1603, 0.6047], ["Ga", 0.4943, 0.4999, 0.6025], ["Ga", 0.6678, 0.833, 0.6074], ["Ga", 0.503, 0.0041, 0.6089], ["Ga", 0.6587, 0.3343, 0.6054], ["Ga", 0.8289, 0.6627, 0.6074], ["Ga", 0.8302, 0.1669, 0.6077], ["N", 0.1611, 0.6621, 0.5925], ["N", 0.3321, 0.9947, 0.5939], ["N", 0.1609, 0.1642, 0.5944], ["N", 0.3264, 0.5011, 0.5922], ["N", 0.4985, 0.8333, 0.5954], ["N", 0.4923, 0.3295, 0.5909], ["N", 0.6634, 0.6659, 0.5922], ["N", 0.8343, 0.0018, 0.5937], ["N", 0.6653, 0.1694, 0.5931], ["N", 0.8298, 0.4973, 0.5933], ["N", 0.001, 0.8325, 0.5939], ["N", 0.9962, 0.3323, 0.593], ["Ga", 0.1658, 0.6658, 0.5507], ["Ga", 0.3335, 0.9985, 0.5511], ["Ga", 0.1651, 0.1662, 0.5511], ["Ga", 0.3315, 0.5003, 0.5503], ["Ga", 0.4999, 0.8333, 0.5519], ["Ga", 0.4995, 0.3327, 0.5495], ["Ga", 0.6672, 0.6674, 0.5504], ["Ga", 0.834, 0.0007, 0.5513], ["Ga", 0.6667, 0.1669, 0.551], ["Ga", 0.8335, 0.5, 0.551], ["Ga", 0.0005, 0.8336, 0.5514], ["Ga", 0.9991, 0.3334, 0.5511], ["N", 0.0, 0.5, 0.537], ["N", 0.1667, 0.8333, 0.537], ["N", 0.0, 0.0, 0.537], ["N", 0.1667, 0.3333, 0.537], ["N", 0.3333, 0.6667, 0.537], ["N", 0.3333, 0.1667, 0.537], ["N", 0.5, 0.5, 0.537], ["N", 0.6667, 0.8333, 0.537], ["N", 0.5, 0.0, 0.537], ["N", 0.6667, 0.3333, 0.537], ["N", 0.8333, 0.6667, 0.537], ["N", 0.8333, 0.1667, 0.537], ["Ga", 0.0, 0.5, 0.4947], ["Ga", 0.1667, 0.8333, 0.4947], ["Ga", 0.0, 0.0, 0.4947], ["Ga", 0.1667, 0.3333, 0.4947], ["Ga", 0.3333, 0.6667, 0.4947], ["Ga", 0.3333, 0.1667, 0.4947], ["Ga", 0.5, 0.5, 0.4947], ["Ga", 0.6667, 0.8333, 0.4947], ["Ga", 0.5, 0.0, 0.4947], ["Ga", 0.6667, 0.3333, 0.4947], ["Ga", 0.8333, 0.6667, 0.4947], ["Ga", 0.8333, 0.1667, 0.4947], ["N", 0.1667, 0.6667, 0.4808], ["N", 0.3333, 1.0, 0.4808], ["N", 0.1667, 0.1667, 0.4808], ["N", 0.3333, 0.5, 0.4808], ["N", 0.5, 0.8333, 0.4808], ["N", 0.5, 0.3333, 0.4808], ["N", 0.6667, 0.6667, 0.4808], ["N", 0.8333, 1.0, 0.4808], ["N", 0.6667, 0.1667, 0.4808], ["N", 0.8333, 0.5, 0.4808], ["N", 0.0, 0.8333, 0.4808], ["N", 1.0, 0.3333, 0.4808], ["Ga", 0.1667, 0.6667, 0.4385], ["Ga", 0.3333, 1.0, 0.4385], ["Ga", 0.1667, 0.1667, 0.4385], ["Ga", 0.3333, 0.5, 0.4385], ["Ga", 0.5, 0.8333, 0.4385], ["Ga", 0.5, 0.3333, 0.4385], ["Ga", 0.6667, 0.6667, 0.4385], ["Ga", 0.8333, 1.0, 0.4385], ["Ga", 0.6667, 0.1667, 0.4385], ["Ga", 0.8333, 0.5, 0.4385], ["Ga", 0.0, 0.8333, 0.4385], ["Ga", 1.0, 0.3333, 0.4385], ["N", 0.0, 0.5, 0.4246], ["N", 0.1667, 0.8333, 0.4246], ["N", 0.0, 0.0, 0.4246], ["N", 0.1667, 0.3333, 0.4246], ["N", 0.3333, 0.6667, 0.4246], ["N", 0.3333, 0.1667, 0.4246], ["N", 0.5, 0.5, 0.4246], ["N", 0.6667, 0.8333, 0.4246], ["N", 0.5, 0.0, 0.4246], ["N", 0.6667, 0.3333, 0.4246], ["N", 0.8333, 0.6667, 0.4246], ["N", 0.8333, 0.1667, 0.4246], ["Ga", 0.0, 0.5, 0.3823], ["Ga", 0.1667, 0.8333, 0.3823], ["Ga", 0.0, 0.0, 0.3823], ["Ga", 0.1667, 0.3333, 0.3823], ["Ga", 0.3333, 0.6667, 0.3823], ["Ga", 0.3333, 0.1667, 0.3823], ["Ga", 0.5, 0.5, 0.3823], ["Ga", 0.6667, 0.8333, 0.3823], ["Ga", 0.5, 0.0, 0.3823], ["Ga", 0.6667, 0.3333, 0.3823], ["Ga", 0.8333, 0.6667, 0.3823], ["Ga", 0.8333, 0.1667, 0.3823], ["N", 0.1667, 0.6667, 0.3684], ["N", 0.3333, 1.0, 0.3684], ["N", 0.1667, 0.1667, 0.3684], ["N", 0.3333, 0.5, 0.3684], ["N", 0.5, 0.8333, 0.3684], ["N", 0.5, 0.3333, 0.3684], ["N", 0.6667, 0.6667, 0.3684], ["N", 0.8333, 1.0, 0.3684], ["N", 0.6667, 0.1667, 0.3684], ["N", 0.8333, 0.5, 0.3684], ["N", 0.0, 0.8333, 0.3684], ["N", 1.0, 0.3333, 0.3684], ["H", 0.3333, 1.0, 0.3464], ["H", 0.1667, 0.1667, 0.3464], ["H", 0.3333, 0.5, 0.3464], ["H", 0.5, 0.8333, 0.3464], ["H", 0.6667, 0.6667, 0.3464], ["H", 0.6667, 0.1667, 0.3464], ["H", 0.8333, 0.5, 0.3464], ["H", 0.0, 0.8333, 0.3464], ["H", 1.0, 0.3333, 0.3464], ["Ga", 0.0097, 0.506, 0.0014], ["Ga", 0.1693, 0.8317, 0.0012], ["Ga", 0.9967, 0.993, 0.0016], ["Ga", 0.1692, 0.3326, 0.0013], ["Ga", 0.351, 0.6652, 0.9966], ["Ga", 0.3307, 0.1623, 0.0094], ["Ga", 0.5151, 0.4983, 0.0018], ["Ga", 0.6793, 0.8351, 0.996], ["Ga", 0.5018, 0.0039, 0.9955], ["Ga", 0.6658, 0.357, 0.001], ["Ga", 0.8151, 0.6512, 0.9945], ["Ga", 0.8375, 0.1698, 0.0005], ["N", 0.1825, 0.6696, 0.0135], ["N", 0.3365, 0.998, 0.014], ["N", 0.1642, 0.1633, 0.015], ["N", 0.3408, 0.4956, 0.0132], ["N", 0.51, 0.8408, 0.01], ["N", 0.4936, 0.3262, 0.0177], ["N", 0.6692, 0.6728, 0.0154], ["N", 0.834, 0.0012, 0.0145], ["N", 0.6666, 0.1771, 0.0106], ["N", 0.844, 0.5061, 0.0142], ["N", 0.9947, 0.8236, 0.0118], ["N", 0.0054, 0.3376, 0.0147], ["Ga", 0.1695, 0.6665, 0.0558], ["Ga", 0.3344, 0.9974, 0.0571], ["Ga", 0.1643, 0.1665, 0.0576], ["Ga", 0.3347, 0.5003, 0.0558], ["Ga", 0.5023, 0.8342, 0.0541], ["Ga", 0.5009, 0.3344, 0.0589], ["Ga", 0.6685, 0.669, 0.0563], ["Ga", 0.8318, 0.9988, 0.0561], ["Ga", 0.6663, 0.1682, 0.0548], ["Ga", 0.8354, 0.5022, 0.0561], ["Ga", 0.9975, 0.8302, 0.0551], ["Ga", 0.0001, 0.334, 0.0566], ["N", 0.0, 0.5, 0.07], ["N", 0.1667, 0.8333, 0.07], ["N", 0.0, 0.0, 0.07], ["N", 0.1667, 0.3333, 0.07], ["N", 0.3333, 0.6667, 0.07], ["N", 0.3333, 0.1667, 0.07], ["N", 0.5, 0.5, 0.07], ["N", 0.6667, 0.8333, 0.07], ["N", 0.5, 0.0, 0.07], ["N", 0.6667, 0.3333, 0.07], ["N", 0.8333, 0.6667, 0.07], ["N", 0.8333, 0.1667, 0.07], ["Ga", 0.0, 0.5, 0.1124], ["Ga", 0.1667, 0.8333, 0.1124], ["Ga", 0.0, 0.0, 0.1124], ["Ga", 0.1667, 0.3333, 0.1124], ["Ga", 0.3333, 0.6667, 0.1124], ["Ga", 0.3333, 0.1667, 0.1124], ["Ga", 0.5, 0.5, 0.1124], ["Ga", 0.6667, 0.8333, 0.1124], ["Ga", 0.5, 0.0, 0.1124], ["Ga", 0.6667, 0.3333, 0.1124], ["Ga", 0.8333, 0.6667, 0.1124], ["Ga", 0.8333, 0.1667, 0.1124], ["N", 0.1667, 0.6667, 0.1262], ["N", 0.3333, 1.0, 0.1262], ["N", 0.1667, 0.1667, 0.1262], ["N", 0.3333, 0.5, 0.1262], ["N", 0.5, 0.8333, 0.1262], ["N", 0.5, 0.3333, 0.1262], ["N", 0.6667, 0.6667, 0.1262], ["N", 0.8333, 1.0, 0.1262], ["N", 0.6667, 0.1667, 0.1262], ["N", 0.8333, 0.5, 0.1262], ["N", 0.0, 0.8333, 0.1262], ["N", 1.0, 0.3333, 0.1262], ["Ga", 0.1667, 0.6667, 0.1686], ["Ga", 0.3333, 1.0, 0.1686], ["Ga", 0.1667, 0.1667, 0.1686], ["Ga", 0.3333, 0.5, 0.1686], ["Ga", 0.5, 0.8333, 0.1686], ["Ga", 0.5, 0.3333, 0.1686], ["Ga", 0.6667, 0.6667, 0.1686], ["Ga", 0.8333, 1.0, 0.1686], ["Ga", 0.6667, 0.1667, 0.1686], ["Ga", 0.8333, 0.5, 0.1686], ["Ga", 0.0, 0.8333, 0.1686], ["Ga", 1.0, 0.3333, 0.1686], ["N", 0.0, 0.5, 0.1824], ["N", 0.1667, 0.8333, 0.1824], ["N", 0.0, 0.0, 0.1824], ["N", 0.1667, 0.3333, 0.1824], ["N", 0.3333, 0.6667, 0.1824], ["N", 0.3333, 0.1667, 0.1824], ["N", 0.5, 0.5, 0.1824], ["N", 0.6667, 0.8333, 0.1824], ["N", 0.5, 0.0, 0.1824], ["N", 0.6667, 0.3333, 0.1824], ["N", 0.8333, 0.6667, 0.1824], ["N", 0.8333, 0.1667, 0.1824], ["Ga", 0.0, 0.5, 0.2248], ["Ga", 0.1667, 0.8333, 0.2248], ["Ga", 0.0, 0.0, 0.2248], ["Ga", 0.1667, 0.3333, 0.2248], ["Ga", 0.3333, 0.6667, 0.2248], ["Ga", 0.3333, 0.1667, 0.2248], ["Ga", 0.5, 0.5, 0.2248], ["Ga", 0.6667, 0.8333, 0.2248], ["Ga", 0.5, 0.0, 0.2248], ["Ga", 0.6667, 0.3333, 0.2248], ["Ga", 0.8333, 0.6667, 0.2248], ["Ga", 0.8333, 0.1667, 0.2248], ["N", 0.1667, 0.6667, 0.2386], ["N", 0.3333, 1.0, 0.2386], ["N", 0.1667, 0.1667, 0.2386], ["N", 0.3333, 0.5, 0.2386], ["N", 0.5, 0.8333, 0.2386], ["N", 0.5, 0.3333, 0.2386], ["N", 0.6667, 0.6667, 0.2386], ["N", 0.8333, 1.0, 0.2386], ["N", 0.6667, 0.1667, 0.2386], ["N", 0.8333, 0.5, 0.2386], ["N", 0.0, 0.8333, 0.2386], ["N", 1.0, 0.3333, 0.2386], ["H", 0.3333, 1.0, 0.2607], ["H", 0.1667, 0.1667, 0.2607], ["H", 0.3333, 0.5, 0.2607], ["H", 0.5, 0.8333, 0.2607], ["H", 0.6667, 0.6667, 0.2607], ["H", 0.6667, 0.1667, 0.2607], ["H", 0.8333, 0.5, 0.2607], ["H", 0.0, 0.8333, 0.2607], ["H", 1.0, 0.3333, 0.2607], ["Y", 0.8115, 0.5033, 0.677], ["N", 0.8302, 0.8276, 0.6964], ["O", 0.5012, 0.0354, 0.9552], ["O", 0.4453, 0.89, 0.8159], ["Y", 0.5198, 0.858, 0.7228], ["O", 0.7644, 0.0728, 0.8464], ["O", 0.9309, 0.9775, 0.8694], ["O", 0.3847, 0.6272, 0.9587], ["O", 0.0398, 0.5451, 0.9611], ["O", 0.0605, 0.8406, 0.8811], ["Y", 0.7017, 0.2263, 0.9452], ["Si", 0.1467, 0.6471, 0.6667], ["N", 0.2513, 0.6708, 0.8453], ["N", 0.7249, 0.702, 0.8972], ["Y", 0.3368, 0.9479, 0.9195], ["O", 0.0631, 0.6996, 0.8152], ["Si", 0.2339, 0.8422, 0.7414], ["N", 0.8382, 0.1919, 0.6492], ["Si", 0.9947, 0.3376, 0.66], ["N", 0.8522, 0.1699, 0.9603], ["O", 0.4449, 0.4563, 0.6412], ["O", 0.6305, 0.7545, 0.8025], ["O", 0.8651, 0.1042, 0.7934], ["Si", 0.8279, 0.8095, 0.6593], ["O", 0.3007, 0.3812, 0.7278], ["Si", 0.4106, 0.3142, 0.8984], ["O", 0.0415, 0.6898, 0.6893], ["O", 0.1928, 0.4729, 0.7689], ["O", 0.332, 0.9133, 0.7708], ["O", 0.1362, 0.3063, 0.9608], ["Y", 0.3381, 0.5138, 0.6773], ["O", 0.8502, 0.2688, 0.7529], ["Si", 0.4964, 0.9952, 0.7861], ["O", 0.1235, 0.8926, 0.7313], ["Y", 0.9083, 0.8725, 0.9203], ["Y", 0.7025, 0.8223, 0.8472], ["O", 0.1969, 0.5837, 0.6952], ["O", 0.6776, 0.0242, 0.6936], ["N", 0.5963, 0.4046, 0.9005], ["Si", 0.8592, 0.1876, 0.8222], ["O", 0.9054, 0.7949, 0.8326], ["N", 0.824, 0.6671, 0.6472], ["O", 0.4586, 0.514, 0.7717], ["Si", 0.0766, 0.696, 0.944], ["O", 0.4554, 0.3132, 0.8127], ["O", 0.3365, 0.8792, 0.714], ["Y", 0.6893, 0.3857, 0.8138], ["O", 0.6118, 0.2627, 0.8549], ["O", 0.5302, 0.1432, 0.7996], ["N", 0.0025, 0.4936, 0.6504], ["Si", 0.3429, 0.2615, 0.7161], ["O", 0.857, 0.4702, 0.7255], ["Si", 0.678, 0.1291, 0.668], ["O", 0.7207, 0.7982, 0.9588], ["O", 0.8345, 0.3155, 0.8157], ["Y", 0.4011, 0.1136, 0.8416], ["O", 0.9385, 0.7116, 0.9443], ["Y", 0.9091, 0.677, 0.7403], ["Y", 0.0689, 0.6384, 0.8712], ["Si", 0.4627, 0.4241, 0.8368], ["O", 0.0179, 0.2602, 0.837], ["O", 0.159, 0.0276, 0.8362], ["O", 0.4452, 0.2323, 0.7352], ["O", 0.5313, 0.6803, 0.6978], ["Y", 0.1927, 0.5035, 0.9337], ["O", 0.435, 0.733, 0.7642], ["Si", 0.6931, 0.5599, 0.879], ["O", 0.8214, 0.5876, 0.7876], ["O", 0.3765, 0.434, 0.9136], ["N", 0.8931, 0.0558, 0.7387], ["O", 0.4296, 0.3486, 0.6872], ["Si", 0.9931, 0.1582, 0.9506], ["O", 0.1261, 0.6801, 0.7518], ["Si", 0.2954, 0.4093, 0.7634], ["O", 0.987, 0.9605, 0.6512], ["Y", 0.2408, 0.676, 0.7965], ["O", 0.6839, 0.2564, 0.6875], ["O", 0.1113, 0.4356, 0.8895], ["O", 0.2916, 0.6452, 0.6474], ["Y", 0.5812, 0.5982, 0.9368], ["O", 0.5437, 0.0454, 0.6476], ["Si", 0.4057, 0.821, 0.8522], ["O", 0.7129, 0.8465, 0.6461], ["Si", 0.5502, 0.6873, 0.7735], ["O", 0.1962, 0.8401, 0.9615], ["Si", 0.6764, 0.6988, 0.7115], ["N", 0.6473, 0.4876, 0.9723], ["O", 0.9901, 0.1228, 0.9167], ["O", 0.3417, 0.1709, 0.645], ["Si", 0.6979, 0.3398, 0.884], ["N", 0.6245, 0.547, 0.8454], ["Y", 0.8971, 0.066, 0.692], ["O", 0.6997, 0.5658, 0.7128], ["O", 0.3481, 0.4707, 0.8258], ["Si", 0.8057, 0.1067, 0.7607], ["Si", 0.0228, 0.9156, 0.8553], ["O", 0.6631, 0.7426, 0.7454], ["O", 0.2154, 0.249, 0.7766], ["Si", 0.463, 0.3268, 0.6538], ["Y", 0.0436, 0.4523, 0.7322], ["O", 0.1898, 0.1278, 0.708], ["O", 0.387, 0.9425, 0.8699], ["N", 0.6198, 0.0273, 0.7596], ["N", 0.767, 0.2595, 0.9014], ["N", 0.3559, 0.3049, 0.8632], ["Y", 0.3277, 0.5427, 0.8689], ["O", 0.9841, 0.8452, 0.7781], ["O", 0.8183, 0.5087, 0.8729], ["N", 0.1719, 0.701, 0.915], ["O", 0.9989, 0.3072, 0.6945], ["N", 0.5057, 0.7684, 0.8686], ["Y", 0.0696, 0.0439, 0.7541], ["Y", 0.9255, 0.2069, 0.8822], ["Y", 0.1879, 0.2371, 0.8246], ["O", 0.6199, 0.3616, 0.6449], ["O", 0.1353, 0.336, 0.6475], ["O", 0.0088, 0.0255, 0.9625], ["Y", 0.661, 0.2596, 0.7338], ["Si", 0.9432, 0.7304, 0.8037], ["O", 0.3564, 0.1556, 0.9105], ["Y", 0.1453, 0.9207, 0.6818], ["O", 0.187, 0.8024, 0.6477]]}, "structure_after_r2scan": {"lattice_angstrom": [[9.567, 5.524, 0.0], [-9.567, 5.524, 0.0], [0.0, 0.0, 46.219]], "sites_fractional": [["Ga", 0.9969, 0.4981, 0.6078], ["Ga", 0.1663, 0.8262, 0.6078], ["Ga", 0.9972, 0.9951, 0.6089], ["Ga", 0.1635, 0.3336, 0.607], ["Ga", 0.327, 0.6655, 0.608], ["Ga", 0.3286, 0.1605, 0.6049], ["Ga", 0.4946, 0.4995, 0.6029], ["Ga", 0.6681, 0.8326, 0.6073], ["Ga", 0.5039, 0.0039, 0.6092], ["Ga", 0.6594, 0.3343, 0.6055], ["Ga", 0.8293, 0.6624, 0.6077], ["Ga", 0.8306, 0.1666, 0.6078], ["N", 0.1618, 0.6622, 0.5926], ["N", 0.3329, 0.9947, 0.5941], ["N", 0.1614, 0.1638, 0.5944], ["N", 0.3268, 0.5006, 0.5924], ["N", 0.4989, 0.8332, 0.5953], ["N", 0.4929, 0.3297, 0.5909], ["N", 0.6635, 0.6652, 0.5922], ["N", 0.8348, 0.0017, 0.5937], ["N", 0.6657, 0.1694, 0.5931], ["N", 0.8306, 0.4971, 0.5933], ["N", 0.0018, 0.8324, 0.594], ["N", 0.9969, 0.3321, 0.593], ["Ga", 0.1658, 0.6659, 0.5509], ["Ga", 0.3335, 0.9984, 0.5513], ["Ga", 0.165, 0.1661, 0.5513], ["Ga", 0.3315, 0.5003, 0.5505], ["Ga", 0.4999, 0.8333, 0.552], ["Ga", 0.4995, 0.3328, 0.5496], ["Ga", 0.6671, 0.6673, 0.5505], ["Ga", 0.8342, 0.0008, 0.5514], ["Ga", 0.6668, 0.1669, 0.5511], ["Ga", 0.8336, 0.5, 0.5511], ["Ga", 0.0007, 0.8336, 0.5516], ["Ga", 0.9992, 0.3334, 0.5511], ["N", 0.0, 0.5, 0.537], ["N", 0.1667, 0.8333, 0.537], ["N", 0.0, 0.0, 0.537], ["N", 0.1667, 0.3333, 0.537], ["N", 0.3333, 0.6667, 0.537], ["N", 0.3333, 0.1667, 0.537], ["N", 0.5, 0.5, 0.537], ["N", 0.6667, 0.8333, 0.537], ["N", 0.5, 0.0, 0.537], ["N", 0.6667, 0.3333, 0.537], ["N", 0.8333, 0.6667, 0.537], ["N", 0.8333, 0.1667, 0.537], ["Ga", 0.0, 0.5, 0.4947], ["Ga", 0.1667, 0.8333, 0.4947], ["Ga", 0.0, 0.0, 0.4947], ["Ga", 0.1667, 0.3333, 0.4947], ["Ga", 0.3333, 0.6667, 0.4947], ["Ga", 0.3333, 0.1667, 0.4947], ["Ga", 0.5, 0.5, 0.4947], ["Ga", 0.6667, 0.8333, 0.4947], ["Ga", 0.5, 0.0, 0.4947], ["Ga", 0.6667, 0.3333, 0.4947], ["Ga", 0.8333, 0.6667, 0.4947], ["Ga", 0.8333, 0.1667, 0.4947], ["N", 0.1667, 0.6667, 0.4808], ["N", 0.3333, 1.0, 0.4808], ["N", 0.1667, 0.1667, 0.4808], ["N", 0.3333, 0.5, 0.4808], ["N", 0.5, 0.8333, 0.4808], ["N", 0.5, 0.3333, 0.4808], ["N", 0.6667, 0.6667, 0.4808], ["N", 0.8333, 1.0, 0.4808], ["N", 0.6667, 0.1667, 0.4808], ["N", 0.8333, 0.5, 0.4808], ["N", 0.0, 0.8333, 0.4808], ["N", 1.0, 0.3333, 0.4808], ["Ga", 0.1667, 0.6667, 0.4385], ["Ga", 0.3333, 1.0, 0.4385], ["Ga", 0.1667, 0.1667, 0.4385], ["Ga", 0.3333, 0.5, 0.4385], ["Ga", 0.5, 0.8333, 0.4385], ["Ga", 0.5, 0.3333, 0.4385], ["Ga", 0.6667, 0.6667, 0.4385], ["Ga", 0.8333, 1.0, 0.4385], ["Ga", 0.6667, 0.1667, 0.4385], ["Ga", 0.8333, 0.5, 0.4385], ["Ga", 0.0, 0.8333, 0.4385], ["Ga", 1.0, 0.3333, 0.4385], ["N", 0.0, 0.5, 0.4246], ["N", 0.1667, 0.8333, 0.4246], ["N", 0.0, 0.0, 0.4246], ["N", 0.1667, 0.3333, 0.4246], ["N", 0.3333, 0.6667, 0.4246], ["N", 0.3333, 0.1667, 0.4246], ["N", 0.5, 0.5, 0.4246], ["N", 0.6667, 0.8333, 0.4246], ["N", 0.5, 0.0, 0.4246], ["N", 0.6667, 0.3333, 0.4246], ["N", 0.8333, 0.6667, 0.4246], ["N", 0.8333, 0.1667, 0.4246], ["Ga", 0.0, 0.5, 0.3823], ["Ga", 0.1667, 0.8333, 0.3823], ["Ga", 0.0, 0.0, 0.3823], ["Ga", 0.1667, 0.3333, 0.3823], ["Ga", 0.3333, 0.6667, 0.3823], ["Ga", 0.3333, 0.1667, 0.3823], ["Ga", 0.5, 0.5, 0.3823], ["Ga", 0.6667, 0.8333, 0.3823], ["Ga", 0.5, 0.0, 0.3823], ["Ga", 0.6667, 0.3333, 0.3823], ["Ga", 0.8333, 0.6667, 0.3823], ["Ga", 0.8333, 0.1667, 0.3823], ["N", 0.1667, 0.6667, 0.3684], ["N", 0.3333, 1.0, 0.3684], ["N", 0.1667, 0.1667, 0.3684], ["N", 0.3333, 0.5, 0.3684], ["N", 0.5, 0.8333, 0.3684], ["N", 0.5, 0.3333, 0.3684], ["N", 0.6667, 0.6667, 0.3684], ["N", 0.8333, 1.0, 0.3684], ["N", 0.6667, 0.1667, 0.3684], ["N", 0.8333, 0.5, 0.3684], ["N", 0.0, 0.8333, 0.3684], ["N", 1.0, 0.3333, 0.3684], ["H", 0.3333, 1.0, 0.3464], ["H", 0.1667, 0.1667, 0.3464], ["H", 0.3333, 0.5, 0.3464], ["H", 0.5, 0.8333, 0.3464], ["H", 0.6667, 0.6667, 0.3464], ["H", 0.6667, 0.1667, 0.3464], ["H", 0.8333, 0.5, 0.3464], ["H", 0.0, 0.8333, 0.3464], ["H", 1.0, 0.3333, 0.3464], ["Ga", 0.0099, 0.5069, 0.0013], ["Ga", 0.1693, 0.8325, 0.0011], ["Ga", 0.9963, 0.9941, 0.0014], ["Ga", 0.1689, 0.3336, 0.001], ["Ga", 0.3501, 0.6663, 0.9964], ["Ga", 0.3308, 0.1634, 0.0085], ["Ga", 0.5149, 0.4992, 0.0013], ["Ga", 0.6786, 0.8352, 0.996], ["Ga", 0.5017, 0.0052, 0.9953], ["Ga", 0.6656, 0.358, 0.0008], ["Ga", 0.8149, 0.652, 0.9938], ["Ga", 0.8369, 0.1707, 0.0004], ["N", 0.1821, 0.6705, 0.0136], ["N", 0.3365, 0.9991, 0.0139], ["N", 0.1644, 0.1644, 0.0147], ["N", 0.3406, 0.4964, 0.013], ["N", 0.5096, 0.8417, 0.01], ["N", 0.4931, 0.3271, 0.0174], ["N", 0.6694, 0.6729, 0.0153], ["N", 0.8337, 0.0018, 0.0144], ["N", 0.6663, 0.1779, 0.0108], ["N", 0.8442, 0.5072, 0.0141], ["N", 0.9951, 0.825, 0.0118], ["N", 0.0055, 0.3385, 0.0147], ["Ga", 0.1696, 0.6666, 0.0557], ["Ga", 0.3345, 0.9978, 0.0568], ["Ga", 0.1645, 0.1666, 0.0573], ["Ga", 0.3347, 0.5003, 0.0555], ["Ga", 0.5023, 0.8343, 0.0539], ["Ga", 0.5006, 0.3343, 0.0586], ["Ga", 0.6686, 0.669, 0.0561], ["Ga", 0.8317, 0.9989, 0.056], ["Ga", 0.6661, 0.1682, 0.0546], ["Ga", 0.8356, 0.5026, 0.0559], ["Ga", 0.9972, 0.8301, 0.0548], ["Ga", 0.0002, 0.3342, 0.0564], ["N", 0.0, 0.5, 0.07], ["N", 0.1667, 0.8333, 0.07], ["N", 0.0, 0.0, 0.07], ["N", 0.1667, 0.3333, 0.07], ["N", 0.3333, 0.6667, 0.07], ["N", 0.3333, 0.1667, 0.07], ["N", 0.5, 0.5, 0.07], ["N", 0.6667, 0.8333, 0.07], ["N", 0.5, 0.0, 0.07], ["N", 0.6667, 0.3333, 0.07], ["N", 0.8333, 0.6667, 0.07], ["N", 0.8333, 0.1667, 0.07], ["Ga", 0.0, 0.5, 0.1124], ["Ga", 0.1667, 0.8333, 0.1124], ["Ga", 0.0, 0.0, 0.1124], ["Ga", 0.1667, 0.3333, 0.1124], ["Ga", 0.3333, 0.6667, 0.1124], ["Ga", 0.3333, 0.1667, 0.1124], ["Ga", 0.5, 0.5, 0.1124], ["Ga", 0.6667, 0.8333, 0.1124], ["Ga", 0.5, 0.0, 0.1124], ["Ga", 0.6667, 0.3333, 0.1124], ["Ga", 0.8333, 0.6667, 0.1124], ["Ga", 0.8333, 0.1667, 0.1124], ["N", 0.1667, 0.6667, 0.1262], ["N", 0.3333, 1.0, 0.1262], ["N", 0.1667, 0.1667, 0.1262], ["N", 0.3333, 0.5, 0.1262], ["N", 0.5, 0.8333, 0.1262], ["N", 0.5, 0.3333, 0.1262], ["N", 0.6667, 0.6667, 0.1262], ["N", 0.8333, 1.0, 0.1262], ["N", 0.6667, 0.1667, 0.1262], ["N", 0.8333, 0.5, 0.1262], ["N", 0.0, 0.8333, 0.1262], ["N", 1.0, 0.3333, 0.1262], ["Ga", 0.1667, 0.6667, 0.1686], ["Ga", 0.3333, 1.0, 0.1686], ["Ga", 0.1667, 0.1667, 0.1686], ["Ga", 0.3333, 0.5, 0.1686], ["Ga", 0.5, 0.8333, 0.1686], ["Ga", 0.5, 0.3333, 0.1686], ["Ga", 0.6667, 0.6667, 0.1686], ["Ga", 0.8333, 1.0, 0.1686], ["Ga", 0.6667, 0.1667, 0.1686], ["Ga", 0.8333, 0.5, 0.1686], ["Ga", 0.0, 0.8333, 0.1686], ["Ga", 1.0, 0.3333, 0.1686], ["N", 0.0, 0.5, 0.1824], ["N", 0.1667, 0.8333, 0.1824], ["N", 0.0, 0.0, 0.1824], ["N", 0.1667, 0.3333, 0.1824], ["N", 0.3333, 0.6667, 0.1824], ["N", 0.3333, 0.1667, 0.1824], ["N", 0.5, 0.5, 0.1824], ["N", 0.6667, 0.8333, 0.1824], ["N", 0.5, 0.0, 0.1824], ["N", 0.6667, 0.3333, 0.1824], ["N", 0.8333, 0.6667, 0.1824], ["N", 0.8333, 0.1667, 0.1824], ["Ga", 0.0, 0.5, 0.2248], ["Ga", 0.1667, 0.8333, 0.2248], ["Ga", 0.0, 0.0, 0.2248], ["Ga", 0.1667, 0.3333, 0.2248], ["Ga", 0.3333, 0.6667, 0.2248], ["Ga", 0.3333, 0.1667, 0.2248], ["Ga", 0.5, 0.5, 0.2248], ["Ga", 0.6667, 0.8333, 0.2248], ["Ga", 0.5, 0.0, 0.2248], ["Ga", 0.6667, 0.3333, 0.2248], ["Ga", 0.8333, 0.6667, 0.2248], ["Ga", 0.8333, 0.1667, 0.2248], ["N", 0.1667, 0.6667, 0.2386], ["N", 0.3333, 1.0, 0.2386], ["N", 0.1667, 0.1667, 0.2386], ["N", 0.3333, 0.5, 0.2386], ["N", 0.5, 0.8333, 0.2386], ["N", 0.5, 0.3333, 0.2386], ["N", 0.6667, 0.6667, 0.2386], ["N", 0.8333, 1.0, 0.2386], ["N", 0.6667, 0.1667, 0.2386], ["N", 0.8333, 0.5, 0.2386], ["N", 0.0, 0.8333, 0.2386], ["N", 1.0, 0.3333, 0.2386], ["H", 0.3333, 1.0, 0.2607], ["H", 0.1667, 0.1667, 0.2607], ["H", 0.3333, 0.5, 0.2607], ["H", 0.5, 0.8333, 0.2607], ["H", 0.6667, 0.6667, 0.2607], ["H", 0.6667, 0.1667, 0.2607], ["H", 0.8333, 0.5, 0.2607], ["H", 0.0, 0.8333, 0.2607], ["H", 1.0, 0.3333, 0.2607], ["Y", 0.8134, 0.5043, 0.6775], ["N", 0.8285, 0.8285, 0.6961], ["O", 0.5003, 0.0387, 0.9552], ["O", 0.4463, 0.8942, 0.816], ["Y", 0.5179, 0.8572, 0.7226], ["O", 0.7637, 0.0752, 0.8461], ["O", 0.9341, 0.9827, 0.8688], ["O", 0.3826, 0.6287, 0.9587], ["O", 0.0396, 0.5455, 0.9611], ["O", 0.0633, 0.8463, 0.8821], ["Y", 0.7011, 0.2297, 0.9447], ["Si", 0.1484, 0.6462, 0.6669], ["N", 0.2545, 0.6748, 0.8454], ["N", 0.7293, 0.7049, 0.8973], ["Y", 0.3354, 0.9494, 0.9189], ["O", 0.0641, 0.6979, 0.8159], ["Si", 0.2321, 0.8394, 0.7415], ["N", 0.8389, 0.192, 0.6492], ["Si", 0.9955, 0.3371, 0.66], ["N", 0.8508, 0.1726, 0.9602], ["O", 0.4459, 0.4557, 0.6416], ["O", 0.6314, 0.7565, 0.8024], ["O", 0.869, 0.1038, 0.7936], ["Si", 0.8276, 0.8102, 0.6592], ["O", 0.3039, 0.3793, 0.7281], ["Si", 0.4101, 0.3157, 0.8983], ["O", 0.0434, 0.6869, 0.6895], ["O", 0.1956, 0.4734, 0.7687], ["O", 0.334, 0.9124, 0.7703], ["O", 0.1346, 0.3082, 0.9607], ["Y", 0.3378, 0.5111, 0.678], ["O", 0.8543, 0.2653, 0.7522], ["Si", 0.4988, 0.9966, 0.7857], ["O", 0.1192, 0.8872, 0.7317], ["Y", 0.9115, 0.8752, 0.9198], ["Y", 0.7031, 0.8242, 0.8469], ["O", 0.1996, 0.5837, 0.6953], ["O", 0.6798, 0.0284, 0.6945], ["N", 0.5959, 0.407, 0.9001], ["Si", 0.8588, 0.188, 0.8218], ["O", 0.9065, 0.7924, 0.8338], ["N", 0.8246, 0.6672, 0.6474], ["O", 0.4611, 0.5141, 0.7719], ["Si", 0.0769, 0.6967, 0.9441], ["O", 0.4573, 0.3144, 0.8128], ["O", 0.3331, 0.8772, 0.7137], ["Y", 0.6887, 0.3858, 0.8135], ["O", 0.6119, 0.2619, 0.8548], ["O", 0.5313, 0.1453, 0.7985], ["N", 0.0046, 0.4934, 0.6503], ["Si", 0.3471, 0.2603, 0.7166], ["O", 0.8565, 0.469, 0.7265], ["Si", 0.6802, 0.1301, 0.6683], ["O", 0.7204, 0.7974, 0.9592], ["O", 0.8316, 0.3134, 0.8143], ["Y", 0.4031, 0.1137, 0.8403], ["O", 0.9394, 0.7139, 0.9452], ["Y", 0.9048, 0.6738, 0.7417], ["Y", 0.0707, 0.6401, 0.8707], ["Si", 0.4606, 0.4235, 0.8367], ["O", 0.0165, 0.2635, 0.837], ["O", 0.1596, 0.0269, 0.836], ["O", 0.4492, 0.2307, 0.7355], ["O", 0.5306, 0.6793, 0.6982], ["Y", 0.1925, 0.505, 0.9329], ["O", 0.4373, 0.7326, 0.7637], ["Si", 0.6928, 0.5625, 0.8785], ["O", 0.822, 0.5894, 0.7886], ["O", 0.3771, 0.4365, 0.9134], ["N", 0.8961, 0.0519, 0.7391], ["O", 0.4327, 0.3473, 0.6876], ["Si", 0.9914, 0.1601, 0.9504], ["O", 0.1264, 0.6783, 0.7523], ["Si", 0.2979, 0.4094, 0.7636], ["O", 0.9876, 0.9603, 0.651], ["Y", 0.2439, 0.6769, 0.7967], ["O", 0.6864, 0.2586, 0.6873], ["O", 0.1121, 0.4385, 0.8888], ["O", 0.2932, 0.644, 0.6476], ["Y", 0.5843, 0.5997, 0.9361], ["O", 0.5459, 0.0442, 0.6478], ["Si", 0.4079, 0.8257, 0.8522], ["O", 0.7119, 0.8459, 0.6459], ["Si", 0.5524, 0.6873, 0.7733], ["O", 0.1971, 0.8403, 0.9616], ["Si", 0.6772, 0.6985, 0.7114], ["N", 0.6476, 0.4874, 0.9721], ["O", 0.9884, 0.1258, 0.9165], ["O", 0.3435, 0.1709, 0.6451], ["Si", 0.6973, 0.3427, 0.8836], ["N", 0.6196, 0.5506, 0.8457], ["Y", 0.899, 0.0667, 0.6928], ["O", 0.7019, 0.5664, 0.7122], ["O", 0.3439, 0.4674, 0.8256], ["Si", 0.8085, 0.104, 0.7607], ["Si", 0.0247, 0.9176, 0.8557], ["O", 0.667, 0.7394, 0.7457], ["O", 0.2179, 0.2499, 0.7772], ["Si", 0.4649, 0.3264, 0.6541], ["Y", 0.0447, 0.4521, 0.7326], ["O", 0.1948, 0.126, 0.7085], ["O", 0.3867, 0.9453, 0.8701], ["N", 0.6228, 0.0257, 0.7597], ["N", 0.7697, 0.2661, 0.9016], ["N", 0.355, 0.303, 0.8632], ["Y", 0.3317, 0.5469, 0.8684], ["O", 0.9875, 0.8463, 0.7793], ["O", 0.8162, 0.51, 0.8716], ["N", 0.1709, 0.7018, 0.915], ["O", 0.0007, 0.309, 0.6944], ["N", 0.5084, 0.7736, 0.8686], ["Y", 0.0734, 0.0431, 0.7551], ["Y", 0.9245, 0.21, 0.8819], ["Y", 0.1837, 0.2353, 0.825], ["O", 0.6216, 0.3618, 0.6447], ["O", 0.1355, 0.3344, 0.6474], ["O", 0.007, 0.0275, 0.9624], ["Y", 0.6643, 0.2557, 0.7338], ["Si", 0.9455, 0.7306, 0.8047], ["O", 0.3568, 0.1598, 0.9118], ["Y", 0.145, 0.9178, 0.6825], ["O", 0.1876, 0.8016, 0.6478]]}, "definitions": "The barrier for holes is the channel's valence edge less the insulator's, and that for electrons is the insulator's conduction edge less the channel's. By our own rule, the glass's valence edge passes over one filled level for every 20 anions, which in oxides usually puts it 0.2 to 0.7 eV under the highest, and with nitrogen can put it further. Its conduction edge passes over up to as many empty levels that are spread over fewer than ten atoms.", "run_times": ["r²SCAN and HSE06 on the channel's crystal (4 atoms): 11 s on 16 vCPUs (Intel Xeon).", "melt, quench and vibrations of the glass with PET-MAD, 6 runs (109 atoms): 2,587 to 2,685 s each on 4 vCPUs (AMD EPYC).", "r²SCAN relaxation of the glass in the DFT code, 6 runs (109 atoms): 189 to 656 s each on 16 vCPUs (AMD EPYC, Intel Xeon).", "levels of the glass in the DFT code, once with HSE06 and twice with dielectric-dependent PBE0, 6 runs (109 atoms): 185 to 458 s each on 16 vCPUs (AMD EPYC, Intel Xeon).", "melt and quench of the insulator on the channel with PET-MAD, 10 runs (290 atoms): 515 to 1,309 s each on 16 vCPUs (AMD EPYC, Intel Xeon).", "r²SCAN relaxation of the stack in the DFT code, 10 runs (380 atoms): 446 to 1,034 s each on 16 vCPUs (Intel Xeon)."]}